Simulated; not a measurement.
{"formula": "Pd3Zn7", "space_group": "C2/m", "property": "electric field gradients and quadrupole couplings", "method": {"name": "r²SCAN", "program": "our DFT code", "known_error": "In our tests on 74 crystals, 83 quadrupole couplings of various elements lay typically 10% from the measured ones, and within 25% four times in five, though small ones can be far off."}, "notes": ["The gradients are for atoms at rest. Vzz is the tensor's principal value of largest size. A coupling is the size of eQVzz/h, for the isotope's tabulated quadrupole moment Q (Stone, IAEA, INDC(NDS)-0833, 2021). A site's number counts its element's sites in the structure's order."], "caution": "Some of these results are doubtful; see the notes after them.", "structure": {"cell": {"a": 13.921, "b": 3.825, "c": 5.378, "beta": 102.95}, "sites": [["Pd", "2a", 0, 0, 0], ["Pd", "4i", 0.1916, 0, 0.6133], ["Zn", "2c", 0, 0, 0.5], ["Zn", "4i", 0.2016, 0, 0.116], ["Zn", "4i", 0.395, 0, 0.6937], ["Zn", "4i", 0.4015, 0, 0.1941]], "relaxed_in": "r²SCAN", "starting_structure": "a calculated one from the Alexandria database"}, "values": {"sites": {"Pd1": {"Vzz_1e21_V_per_m2": null}, "Pd2": {"Vzz_1e21_V_per_m2": -1.94, "asymmetry": 0.77, "isotope": "105Pd", "quadrupole_coupling_size_MHz": 30.9, "highest_NQR_line_MHz": 8.49}, "Zn1": {"Vzz_1e21_V_per_m2": 3.36, "asymmetry": 0.96, "Vzz_axis": "along b", "isotope": "67Zn", "quadrupole_coupling_size_MHz": 9.93, "highest_NQR_line_MHz": 2.64}, "Zn2": {"Vzz_1e21_V_per_m2": -2.07, "asymmetry": 0.01, "Vzz_axis": "at 52° to its shortest bond (to Pd)", "isotope": "67Zn", "quadrupole_coupling_size_MHz": 6.1, "highest_NQR_line_MHz": 1.83}, "Zn3": {"Vzz_1e21_V_per_m2": 2.05, "asymmetry": 0.06, "Vzz_axis": "at 83° to its shortest bond (to Pd)", "isotope": "67Zn", "quadrupole_coupling_size_MHz": 6.04, "highest_NQR_line_MHz": 1.81}, "Zn4": {"Vzz_1e21_V_per_m2": 3.98, "asymmetry": 0.03, "Vzz_axis": "at 84° to its shortest bond (to Pd)", "isotope": "67Zn", "quadrupole_coupling_size_MHz": 11.8, "highest_NQR_line_MHz": 3.53}}}, "ground_state": {"method": "r²SCAN", "program": "our DFT code", "energy_above_hull_meV_per_atom": 21, "magnetic_order": "none"}, "notes_on_the_results": {"notes": ["In 10²¹ V/m², Vzz comes out as −0.56 (asymmetry 0.79) at Pd1. That isn't given as a value, since it changes much with the k-points.", "The gradient at Pd2 is what is left of large parts that cancel. In our repeats of gradients over 0.3 × 10²¹ V/m² that passed our other checks, our DFT code's and VASP's sizes differed by over a quarter at 3 of 36 sites of Pd and 12 of 55 of Pt.", "At Pd2, a coarser mesh of k-points may change the gradient by up to a quarter, or by 0.04 × 10²¹ V/m² where it is small.", "Where the asymmetry is near 1, Vzz's sign and axis say little."]}, "run_times": {"this_property": ["Our DFT code, r²SCAN single point with electric field gradients, 2 runs (10 atoms): 32 s (1,500 k-points) and 55 s (3,240 k-points) on 16 vCPUs (AMD EPYC)."]}}